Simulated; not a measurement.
{"material": "Ge/Si₀.₆₂₅Ge₀.₂₅Sn₀.₁₂₅ on Ge(001)", "family": "junctions of silicon, germanium and tin", "design": {"substrate": "Ge", "face": "001", "first": "Ge", "second": "Si0.625Ge0.25Sn0.125"}, "junction": "Ge/Si₀.₆₂₅Ge₀.₂₅Sn₀.₁₂₅ on Ge(001)", "substrate": "Ge", "face": "001", "method": "VASP 6.6.1. Each layer is strained to the substrate's lattice and relaxed in r²SCAN+rVV10. Its band edges are HSE06's, plus the shift that spin–orbit coupling gives the valence edge in r²SCAN. A superlattice of the two, relaxed in r²SCAN, lines them up. An alloy's conduction edge is the centre of its lowest unfolded valley. In the second layer, high levels have a lower weight in that centre, which falls to nothing between 1.2 and 1.6 eV above the mean energy of the lower half of the valley's weight. In the second layer, the small cell gives only each valley's mean over its equivalent points, which is split as the same strain splits it in the parent crystals, by their HSE06 runs. A parent with no gap, or with no run under this sign of strain, takes a similar crystal's splitting. In group IV, X keeps the small cell's own splitting. An alloy's valence edge comes from the centre of its cell's three top levels, split again by the standard three-band formula, with its parents' calculated splitting under this strain and the cell's own strength of spin–orbit coupling.", "check_against_measurements": {"summary": "Against 19 measured junctions on (001), the barrier for holes missed by 0.10 eV on average, which passed narrowly. Most were measured by only one laboratory each, 17 have pure silicon as one side, and only three differ in tin, by up to 10%. The four barriers for electrons all join silicon to alloys with at most 35% germanium, so those in germanium-rich or tin alloys are unchecked, as are junctions of germanium with its tin alloys, the (110) face and the gaps.", "properties": {"barrier for holes": {"bar": "met", "least_change_taken_as_resolved": "0.2 eV"}, "barrier for electrons": {"bar": "missed, with only four measured junctions against the six needed, though those were 0.05 eV off on average", "least_change_taken_as_resolved": "0.2 eV"}}}, "limits": "The atoms are at rest and the interfaces abrupt. Each layer is taken as coherent and uniform, whether or not it could be grown so. This method's gaps are mostly too small, by up to about 0.3 eV in cubic III–V compounds, 0.5 in cubic II–VI ones and 0.9 in ZnO, so it can close a narrow gap that is really open. Against the centre of the top levels in cells of 256 atoms, in r²SCAN without spin–orbit coupling, an alloy's valence edge was mostly within 0.04 eV, but up to 0.12 too low in alloys of very unlike anions, whose highest, partly localised level lay up to 0.18 above it. The small cell also mixes the valleys, so the conduction edge can lie 0.3 eV or more above the cell's lowest level, and is then uncertain by about 0.1. The check against measurements was made without the lower weight of high levels or the parents' splitting of the valleys, so it doesn't test those steps.", "definition": "A barrier is the step in energy that a carrier meets in passing from the first layer into the second, as the mean of the superlattice's two interfaces. For electrons it is the second layer's conduction edge less the first's, and for holes the first layer's valence edge less the second's.", "barriers_eV": {"HSE06": {"electrons": -0.202, "holes": 0.255}, "HSE06 with spin–orbit coupling": {"electrons": -0.202, "holes": 0.291}}, "alignment_as_calculated": "of type II, with electrons in the second layer and holes in the first, whose edges lie 0.51 eV apart", "first_layer": {"material": "Ge", "cell": "four atoms", "unstrained_a_by_Vegards_law_A": 5.65, "mean_strain_in_plane_percent": 0.0, "strain_along_growth_axis_percent": 0.0, "mean_tensile_stress_in_plane_GPa": -0.0, "mean_bond_lengths_A": {"Ge–Ge": 2.447}, "band_gap_eV": {"HSE06": 0.812, "HSE06 with spin–orbit coupling": 0.716}, "HSE06_valleys_above_conduction_edge_eV": {"L": [-0.0, -0.0, 0.0, 0.0], "Γ": [0.09], "Δ": [0.24, 0.24, 0.24], "X": [0.44, 0.44, 0.44]}, "r2SCAN_splitting_of_top_two_valence_bands_eV": 0.0, "structure_before_relaxing": {"cell_A": [[3.995, 0.0, 0.0], [0.0, 3.995, 0.0], [0.0, 0.0, 5.65]], "symbols": ["Ge", "Ge", "Ge", "Ge"], "positions_A": [[0.0, 0.0, 0.706], [1.998, 0.0, 2.119], [1.998, 1.998, 3.531], [0.0, 1.998, 4.944]]}, "structure_after_relaxing": {"cell_A": [[3.995, 0.0, 0.0], [0.0, 3.995, 0.0], [0.0, 0.0, 5.65]], "symbols": ["Ge", "Ge", "Ge", "Ge"], "positions_A": [[0.0, 0.0, 0.706], [1.998, 0.0, 2.119], [1.998, 1.998, 3.531], [0.0, 1.998, 4.944]]}}, "second_layer": {"material": "Si0.625Ge0.25Sn0.125", "cell": "one special quasirandom structure of 32 atoms", "unstrained_a_by_Vegards_law_A": 5.624, "mean_strain_in_plane_percent": 0.46, "strain_along_growth_axis_percent": -0.54, "mean_tensile_stress_in_plane_GPa": 0.9, "mean_bond_lengths_A": {"Ge–Ge": 2.486, "Ge–Sn": 2.576, "Si–Ge": 2.414, "Si–Si": 2.378, "Si–Sn": 2.552, "Sn–Sn": 2.7}, "band_gap_eV": {"HSE06": 0.866, "HSE06 with spin–orbit coupling": 0.805}, "HSE06_valleys_above_conduction_edge_eV": {"Δ": [0.08, 0.08, 0.0], "X": [0.17, 0.19, 0.02], "L": [0.45, 0.45, 0.45, 0.45], "Γ": [1.37]}, "splitting_of_top_two_valence_bands_from_its_parents_under_this_strain_eV": 0.042, "small_cells_own_highest_level_above_the_valence_edge_eV": 0.026, "structure_before_relaxing": {"cell_A": [[7.99, 0.0, 0.0], [0.0, 7.99, 0.0], [0.0, 0.0, 11.199]], "symbols": ["Ge", "Si", "Si", "Si", "Si", "Si", "Si", "Si", "Ge", "Ge", "Si", "Si", "Sn", "Si", "Si", "Si", "Si", "Sn", "Ge", "Sn", "Si", "Si", "Si", "Si", "Ge", "Si", "Sn", "Ge", "Si", "Si", "Ge", "Ge"], "positions_A": [[0.0, 0.0, 0.7], [1.998, 0.0, 2.1], [1.998, 1.998, 3.5], [0.0, 1.998, 4.9], [0.0, 0.0, 6.3], [1.998, 0.0, 7.7], [1.998, 1.998, 9.099], [0.0, 1.998, 10.499], [0.0, 3.995, 0.7], [1.998, 3.995, 2.1], [1.998, 5.993, 3.5], [0.0, 5.993, 4.9], [0.0, 3.995, 6.3], [1.998, 3.995, 7.7], [1.998, 5.993, 9.099], [0.0, 5.993, 10.499], [3.995, 0.0, 0.7], [5.993, 0.0, 2.1], [5.993, 1.998, 3.5], [3.995, 1.998, 4.9], [3.995, 0.0, 6.3], [5.993, 0.0, 7.7], [5.993, 1.998, 9.099], [3.995, 1.998, 10.499], [3.995, 3.995, 0.7], [5.993, 3.995, 2.1], [5.993, 5.993, 3.5], [3.995, 5.993, 4.9], [3.995, 3.995, 6.3], [5.993, 3.995, 7.7], [5.993, 5.993, 9.099], [3.995, 5.993, 10.499]]}, "structure_after_relaxing": {"cell_A": [[7.99, 0.0, 0.0], [0.0, 7.99, 0.0], [0.0, 0.0, 11.187]], "symbols": ["Ge", "Si", "Si", "Si", "Si", "Si", "Si", "Si", "Ge", "Ge", "Si", "Si", "Sn", "Si", "Si", "Si", "Si", "Sn", "Ge", "Sn", "Si", "Si", "Si", "Si", "Ge", "Si", "Sn", "Ge", "Si", "Si", "Ge", "Ge"], "positions_A": [[0.141, -0.006, 0.539], [2.01, -0.007, 2.061], [1.907, 1.946, 3.406], [0.053, 1.895, 4.839], [0.028, 0.029, 6.315], [1.979, 0.009, 7.74], [2.011, 1.998, 9.083], [0.03, 2.004, 10.386], [0.003, 3.988, 0.614], [1.969, 4.001, 2.12], [1.994, 6.043, 3.497], [0.133, 6.113, 4.932], [0.047, 3.978, 6.332], [2.088, 3.994, 7.845], [1.974, 5.994, 9.08], [0.045, 5.975, 10.425], [3.845, 0.04, 0.595], [5.973, 0.066, 1.934], [6.098, 2.083, 3.483], [3.957, 2.01, 4.948], [3.975, -0.065, 6.449], [6.014, 0.013, 7.689], [5.97, 1.972, 9.097], [3.952, 1.962, 10.435], [3.994, 3.944, 0.677], [6.024, 3.924, 1.999], [5.988, 5.911, 3.574], [3.861, 5.986, 5.051], [3.954, 4.064, 6.473], [5.904, 3.983, 7.791], [6.016, 6.018, 9.103], [3.945, 6.019, 10.477]]}}, "superlattice_before_relaxing": {"cell_A": [[7.99, 0.0, 0.0], [0.0, 7.99, 0.0], [0.0, 0.0, 33.73]], "symbols": ["Ge", "Ge", "Ge", "Ge", "Ge", "Ge", "Ge", "Ge", "Ge", "Ge", "Ge", "Ge", "Ge", "Ge", "Ge", "Ge", "Ge", "Ge", "Ge", "Ge", "Ge", "Ge", "Ge", "Ge", "Ge", "Ge", "Ge", "Ge", "Ge", "Ge", "Ge", "Ge", "Ge", "Ge", "Ge", "Ge", "Ge", "Ge", "Ge", "Ge", "Ge", "Ge", "Ge", "Ge", "Ge", "Ge", "Ge", "Ge", "Ge", "Si", "Si", "Si", "Si", "Si", "Si", "Si", "Ge", "Ge", "Si", "Si", "Sn", "Si", "Si", "Si", "Si", "Sn", "Ge", "Sn", "Si", "Si", "Si", "Si", "Ge", "Si", "Sn", "Ge", "Si", "Si", "Ge", "Ge", "Ge", "Si", "Si", "Si", "Ge", "Ge", "Si", "Si", "Si", "Sn", "Ge", "Sn", "Ge", "Si", "Sn", "Ge"], "positions_A": [[7.99, 7.99, 0.706], [1.998, 7.99, 2.119], [1.998, 1.998, 3.531], [7.99, 1.998, 4.944], [7.99, 7.99, 6.356], [1.998, 7.99, 7.769], [1.998, 1.998, 9.181], [7.99, 1.998, 10.594], [7.99, 7.99, 12.006], [1.998, 7.99, 13.419], [1.998, 1.998, 14.831], [7.99, 1.998, 16.244], [7.99, 3.995, 0.706], [1.998, 3.995, 2.119], [1.998, 5.993, 3.531], [7.99, 5.993, 4.944], [7.99, 3.995, 6.356], [1.998, 3.995, 7.769], [1.998, 5.993, 9.181], [7.99, 5.993, 10.594], [7.99, 3.995, 12.006], [1.998, 3.995, 13.419], [1.998, 5.993, 14.831], [7.99, 5.993, 16.244], [3.995, 7.99, 0.706], [5.993, 7.99, 2.119], [5.993, 1.998, 3.531], [3.995, 1.998, 4.944], [3.995, 7.99, 6.356], [5.993, 7.99, 7.769], [5.993, 1.998, 9.181], [3.995, 1.998, 10.594], [3.995, 7.99, 12.006], [5.993, 7.99, 13.419], [5.993, 1.998, 14.831], [3.995, 1.998, 16.244], [3.995, 3.995, 0.706], [5.993, 3.995, 2.119], [5.993, 5.993, 3.531], [3.995, 5.993, 4.944], [3.995, 3.995, 6.356], [5.993, 3.995, 7.769], [5.993, 5.993, 9.181], [3.995, 5.993, 10.594], [3.995, 3.995, 12.006], [5.993, 3.995, 13.419], [5.993, 5.993, 14.831], [3.995, 5.993, 16.244], [0.141, 7.984, 17.489], [2.01, 7.983, 19.011], [1.907, 1.946, 20.356], [0.053, 1.895, 21.789], [0.028, 0.029, 23.265], [1.979, 0.009, 24.69], [2.011, 1.998, 26.033], [0.03, 2.004, 27.336], [0.003, 3.988, 17.564], [1.969, 4.001, 19.07], [1.994, 6.043, 20.447], [0.133, 6.113, 21.882], [0.047, 3.978, 23.282], [2.088, 3.994, 24.795], [1.974, 5.994, 26.03], [0.045, 5.975, 27.375], [3.845, 0.04, 17.545], [5.973, 0.066, 18.884], [6.098, 2.083, 20.433], [3.957, 2.01, 21.898], [3.975, 7.925, 23.399], [6.014, 0.013, 24.639], [5.97, 1.972, 26.047], [3.952, 1.962, 27.385], [3.994, 3.944, 17.627], [6.024, 3.924, 18.949], [5.988, 5.911, 20.524], [3.861, 5.986, 22.001], [3.954, 4.064, 23.423], [5.904, 3.983, 24.741], [6.016, 6.018, 26.053], [3.945, 6.019, 27.427], [0.141, 7.984, 28.675], [2.01, 7.983, 30.198], [1.907, 1.946, 31.543], [0.053, 1.895, 32.976], [0.003, 3.988, 28.751], [1.969, 4.001, 30.257], [1.994, 6.043, 31.633], [0.133, 6.113, 33.069], [3.845, 0.04, 28.731], [5.973, 0.066, 30.071], [6.098, 2.083, 31.62], [3.957, 2.01, 33.085], [3.994, 3.944, 28.813], [6.024, 3.924, 30.136], [5.988, 5.911, 31.711], [3.861, 5.986, 33.188]]}, "superlattice_after_relaxing": {"cell_A": [[7.99, 0.0, 0.0], [0.0, 7.99, 0.0], [0.0, 0.0, 33.73]], "symbols": ["Ge", "Ge", "Ge", "Ge", "Ge", "Ge", "Ge", "Ge", "Ge", "Ge", "Ge", "Ge", "Ge", "Ge", "Ge", "Ge", "Ge", "Ge", "Ge", "Ge", "Ge", "Ge", "Ge", "Ge", "Ge", "Ge", "Ge", "Ge", "Ge", "Ge", "Ge", "Ge", "Ge", "Ge", "Ge", "Ge", "Ge", "Ge", "Ge", "Ge", "Ge", "Ge", "Ge", "Ge", "Ge", "Ge", "Ge", "Ge", "Ge", "Si", "Si", "Si", "Si", "Si", "Si", "Si", "Ge", "Ge", "Si", "Si", "Sn", "Si", "Si", "Si", "Si", "Sn", "Ge", "Sn", "Si", "Si", "Si", "Si", "Ge", "Si", "Sn", "Ge", "Si", "Si", "Ge", "Ge", "Ge", "Si", "Si", "Si", "Ge", "Ge", "Si", "Si", "Si", "Sn", "Ge", "Sn", "Ge", "Si", "Sn", "Ge"], "positions_A": [[8.025, 8.013, 0.645], [1.976, 8.004, 2.151], [1.993, 1.988, 3.581], [7.974, 1.996, 4.957], [7.983, 8.001, 6.378], [2.006, 7.995, 7.765], [2.002, 1.997, 9.183], [7.983, 1.991, 10.588], [7.984, 7.983, 12.005], [1.999, 7.978, 13.405], [1.992, 2.029, 14.749], [8.038, 2.008, 16.205], [8.071, 3.991, 0.679], [1.974, 3.993, 2.216], [1.969, 6.012, 3.573], [7.987, 6.0, 4.991], [7.987, 3.989, 6.373], [2.006, 3.991, 7.765], [1.999, 5.992, 9.177], [7.98, 5.993, 10.582], [7.964, 3.995, 11.988], [2.0, 3.997, 13.336], [2.008, 5.948, 14.778], [8.015, 5.962, 16.186], [3.979, 7.928, 0.774], [6.03, 7.972, 2.096], [6.008, 2.004, 3.491], [4.02, 1.998, 4.936], [4.009, 7.992, 6.349], [5.989, 7.992, 7.773], [5.989, 1.993, 9.177], [4.001, 1.989, 10.587], [3.996, 7.986, 12.0], [5.984, 7.987, 13.424], [5.981, 1.983, 14.86], [3.927, 1.995, 16.221], [3.941, 4.067, 0.817], [6.033, 4.022, 2.084], [6.034, 5.994, 3.535], [4.008, 6.0, 4.927], [4.005, 4.0, 6.344], [5.989, 3.994, 7.773], [5.99, 5.997, 9.171], [4.003, 5.994, 10.583], [4.014, 3.991, 11.978], [5.981, 3.985, 13.436], [5.973, 5.992, 14.842], [3.958, 5.975, 16.253], [0.145, 7.966, 17.553], [2.02, 7.963, 19.046], [1.911, 1.937, 20.378], [0.052, 1.886, 21.802], [0.027, 0.032, 23.283], [1.98, 0.012, 24.695], [2.014, 1.993, 26.034], [0.027, 2.005, 27.314], [0.002, 3.998, 17.642], [1.966, 4.011, 19.13], [1.997, 6.044, 20.496], [0.13, 6.117, 21.913], [0.045, 3.972, 23.296], [2.091, 3.993, 24.807], [1.979, 6.002, 26.028], [0.043, 5.981, 27.351], [3.826, 0.003, 17.544], [5.95, 0.056, 18.897], [6.091, 2.069, 20.457], [3.955, 2.007, 21.92], [3.975, 7.927, 23.415], [6.012, 0.017, 24.642], [5.965, 1.968, 26.046], [3.954, 1.951, 27.386], [3.988, 3.968, 17.702], [6.021, 3.926, 19.004], [5.986, 5.919, 20.56], [3.862, 5.985, 22.034], [3.954, 4.061, 23.439], [5.899, 3.981, 24.75], [6.011, 6.024, 26.047], [3.947, 6.036, 27.429], [0.134, 7.99, 28.644], [1.972, 7.992, 30.188], [1.884, 1.975, 31.509], [0.064, 2.025, 32.99], [0.002, 3.991, 28.706], [1.966, 4.002, 30.198], [1.965, 6.021, 31.578], [0.144, 5.987, 33.065], [3.85, 0.046, 28.764], [6.003, 0.073, 30.087], [6.134, 2.129, 31.59], [3.964, 2.022, 32.987], [3.994, 3.945, 28.777], [6.025, 3.934, 30.077], [6.012, 5.884, 31.68], [3.846, 5.98, 33.077]]}, "run_times": ["r²SCAN+rVV10 relaxation of a strained layer in VASP, 2 runs (4 to 32 atoms): 76 to 1,217 s each on 16 vCPUs (Intel Xeon).", "r²SCAN and HSE06 levels of a strained layer in VASP, 2 runs (4 to 32 atoms): 237 to 1,437 s each on 16 vCPUs (AMD EPYC, Intel Xeon).", "r²SCAN levels of a strained layer, without and with spin–orbit coupling, in VASP, 2 runs (4 to 32 atoms): 44 to 593 s each on 16 vCPUs (AMD EPYC).", "r²SCAN relaxation of the superlattice in VASP (96 atoms): 1,977 s on 60 vCPUs (AMD EPYC)."]}